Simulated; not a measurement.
{"material": "SrAs3", "space_group": "C2/m (12)", "method": "Plane-wave PAW DFT in our DFT code, on a perfect, fully ordered crystal, which may really be disordered, or stable only at another pressure or temperature. The main method, r²SCAN, relaxed it at 0 K within its space group, and searched its primitive cell for a lower electronic or magnetic state. Its Fermi surface is in r²SCAN, PBEsol, LAK (the meta-GGA of Lebeda, Aschebrock and Kümmel), HSE06 and r²SCAN with spin–orbit coupling, all from that structure and any moments, with no further search. Spin–orbit coupling is left out unless it's named. The interpolated bands were cut into sheets at a row of energies, for a thermal mean at 295 K, and Chambers's formula was summed over the electrons' semiclassical orbits on them, without magnetic breakdown. Except in any section on phonons, the scattering isn't calculated. Every state is assumed to have either the same mean free path λ or the same relaxation time, whose size then cancels from the weak-field Hall coefficient. The Hall tensors for assumed scattering in r²SCAN, PBEsol, LAK, HSE06 and r²SCAN with spin–orbit coupling, at 295 K, and any bands' parts of them, come instead from further runs, in which our own code summed the weak-field limit of Chambers's formula over the sheets' triangles, with no orbits. Those sheets were cut at the usual accuracy.", "definitions": "The Hall tensor R is that of E = (R B) × J, and is negative for electrons. Its mean is a third of its trace. The Hall density is 1/|eR|, from that mean, and counts the carriers only for a single round pocket. ρλ is the resistivity times an equal path, and its mean is that of the mean conductivity. The Hall mobility is the size of the mean R over the mean resistivity, so in an anisotropic metal it mixes directions. It's left out where the anisotropy is extreme, or puts it above the mobility for every choice of axes. The ballistic conductance is per area of the named plane. x lies along a, y in the plane of a and b, and z at right angles to both.", "tests": "Our tests, as shares of a Hall tensor's largest component (or of 0.5e-10 m³/C, if that is more), for assumed scattering: in the main method, finer meshes and sheets moved about 4,000 metals' tensors at 0 K by a median 0.3%, about one in 100 by over 10%, and the worst by 56%. Our own sum over the triangles stands in for the orbits where the usual sheets failed, where ρλ differs over tenfold between directions, or where the tensors at 0 and 295 K lie very far apart. In PBEsol, VASP with BoltzTraP2 repeated 131 cells of up to 8 atoms within a median 2.5% for equal paths and 5% for equal times, though a tenth were over about 20% off, and the worst 73%. The finer settings moved the mean transverse magnetoresistance at 100 T nm by a median 0.3% of itself and up to 20%, where it's over 0.001%. HSE06's k-mesh is twice as coarse as the others', and neither it nor the phonons' meshes were tested.", "lab_check": "Our Hall coefficients missed their lab check, which was fixed beforehand for equal paths. In 15 nonmagnetic compounds at room temperature, two of them silicides and none an aluminide, the main method's differed from the measured ones by a median 59%, with one sign wrong, and 5 of 14 elements' signs were wrong too. For equal times the compounds' differed by 57%, with no sign wrong. With the phonons' own scattering they differed by 39%, with no sign wrong, in the 14 that gave a value. Most of the measurements are of films or were read off figures, and three doubtful ones were left out. Other studies of three of our worst misses, which we looked for only afterwards, differ from those used by up to tenfold and lie nearer to ours, so these figures may overstate our errors up to twofold.", "doubts": ["Dispersion may matter to its structure, and was left out, so any weakly bound layers or chains may lie too far apart.", "Some of these results are doubtful; see the notes after them."], "with_the_phonons'_scattering": "Its phonons weren't calculated, so its stability is unchecked too.", "Hall_coefficient_at_295_K_for_assumed_scattering_1e-10_m3_C": {"r²SCAN": {"equal_mean_free_paths": {"xx": 23.4, "xz": 241.0, "yy": -237.0, "zx": 100.0, "zz": 162.0, "mean": -16.9}, "equal_relaxation_times": {"xx": 371.0, "xz": 172.0, "yy": -308.0, "zx": 183.0, "zz": 56.6, "mean": 39.9}}, "PBEsol": {"equal_mean_free_paths": {"xx": 6.77, "xz": 49.9, "yy": -95.1, "zx": 15.2, "zz": 32.9, "mean": -18.5}, "equal_relaxation_times": {"xx": 59.2, "xz": 38.9, "yy": -55.8, "zx": 29.4, "zz": 14.0, "mean": 5.81}}, "LAK": {"equal_mean_free_paths": {"xx": -635.0, "xz": 118.0, "yy": -2150.0, "zx": 223.0, "zz": 962.0, "mean": -609.0}, "equal_relaxation_times": {"xx": -2390.0, "xz": 24.5, "yy": -4910.0, "zx": 158.0, "zz": -1070.0, "mean": -2790.0}}, "HSE06": {"equal_mean_free_paths": {"xx": 239.0, "xz": -194.0, "yy": -2030.0, "zx": -123.0, "zz": 550.0, "mean": -413.0}, "equal_relaxation_times": {"xx": -1590.0, "xz": -109.0, "yy": -5270.0, "zx": -137.0, "zz": -1720.0, "mean": -2860.0}}, "r²SCAN with spin–orbit coupling": {"equal_mean_free_paths": {"xx": 21.7, "xz": 250.0, "yy": -225.0, "zx": 104.0, "zz": 170.0, "mean": -11.4}, "equal_relaxation_times": {"xx": 359.0, "xz": 197.0, "yy": -271.0, "zx": 202.0, "zz": 60.0, "mean": 49.3}}}, "its_mean_for_equal_paths": {"sign": "All 5 methods with a value have it negative, though they share that assumption.", "range_across_methods_1e-10_m3_C": 598.0, "as_percent_of_their_mean_size": 280.0, "equal_times_give_the_opposite_sign_in": ["r²SCAN", "PBEsol", "r²SCAN with spin–orbit coupling"]}, "from_that_mean": {"LAK": {"sign": "as of electrons", "Hall_density_1e22_per_cm3": 0.0103, "Hall_density_per_atom": 0.00261, "Hall_mobility_for_each_nm_of_path_cm2_V_s": 3.03}, "HSE06": {"sign": "as of electrons", "Hall_density_1e22_per_cm3": 0.0151, "Hall_density_per_atom": 0.00386, "Hall_mobility_for_each_nm_of_path_cm2_V_s": 1.91}}, "by_band_in_r²SCAN_for_equal_paths": {"about": "The bands near the Fermi level, upwards in energy, but for those with next to no part. Two that a screw axis sticks together on a face of the zone count as one.", "bands": [{"percent_of_the_conductivity": 52.7, "part_of_the_mean_Hall_coefficient_1e-10_m3_C": 339.0}, {"percent_of_the_conductivity": 47.3, "part_of_the_mean_Hall_coefficient_1e-10_m3_C": -356.0}]}, "magnetoresistance": {"about": "The rise of the resistivity in a field, in % and to no finer than 0.001, for equal paths. It depends only on the field times the path. A mean is over fields and currents along x, y and z. These values have no lab check.", "transverse_mean": {"r²SCAN": {"100 T nm": 7.2, "1000 T nm": 260.0}, "PBEsol": {"100 T nm": 3.7, "1000 T nm": 130.0}, "LAK": {"100 T nm": 13.0, "1000 T nm": 440.0}, "HSE06": {"100 T nm": 15.0, "1000 T nm": 510.0}, "r²SCAN with spin–orbit coupling": {"100 T nm": 6.9, "1000 T nm": 260.0}}, "longitudinal_mean": {"r²SCAN": {"100 T nm": 3.1, "1000 T nm": 30.0}, "PBEsol": {"100 T nm": 1.5, "1000 T nm": 20.0}, "LAK": {"100 T nm": 3.9, "1000 T nm": 19.0}, "HSE06": {"100 T nm": 4.7, "1000 T nm": 21.0}, "r²SCAN with spin–orbit coupling": {"100 T nm": 2.8, "1000 T nm": 28.0}}, "in_r²SCAN_at_100_T_nm": {"field along x": {"current along x": 3.8, "current along y": 4.3, "current along z": 9.0}, "field along y": {"current along x": 3.0, "current along y": 0.24, "current along z": 3.5}, "field along z": {"current along x": 14.0, "current along y": 9.8, "current along z": 5.3}}}, "Fermi_surface": {"r²SCAN": {"rho_lambda_1e-16_ohm_m2": {"xx": 456.0, "xz": -156.0, "yy": 195.0, "zx": -156.0, "zz": 878.0, "mean": 346.0}, "mean_speed_1e5_m_s": 3.47, "ballistic_conductance_1e15_S_m2": {"(001)": 0.0126, "(100)": 0.0195, "(010)": 0.0308, "(110)": 0.0267, "(101)": 0.0153, "(011)": 0.021, "(111)": 0.0201}}, "PBEsol": {"rho_lambda_1e-16_ohm_m2": {"xx": 163.0, "xz": -73.9, "yy": 67.4, "zx": -73.9, "zz": 408.0, "mean": 124.0}, "mean_speed_1e5_m_s": 4.85, "ballistic_conductance_1e15_S_m2": {"(001)": 0.0291, "(100)": 0.0549, "(010)": 0.0883, "(110)": 0.0754, "(101)": 0.0406, "(011)": 0.0581, "(111)": 0.0553}}, "LAK": {"rho_lambda_1e-16_ohm_m2": {"xx": 3420.0, "xz": 340.0, "yy": 1040.0, "zx": 340.0, "zz": 4230.0, "mean": 2010.0}, "mean_speed_1e5_m_s": 3.28, "ballistic_conductance_1e15_S_m2": {"(001)": 0.00234, "(100)": 0.00252, "(010)": 0.00563, "(110)": 0.00459, "(101)": 0.00229, "(011)": 0.00379, "(111)": 0.00331}}, "HSE06": {"rho_lambda_1e-16_ohm_m2": {"xx": 3790.0, "xz": 524.0, "yy": 1120.0, "zx": 524.0, "zz": 4360.0, "mean": 2160.0}, "mean_speed_1e5_m_s": 3.63, "ballistic_conductance_1e15_S_m2": {"(001)": 0.00225, "(100)": 0.00231, "(010)": 0.00523, "(110)": 0.00425, "(101)": 0.00214, "(011)": 0.00355, "(111)": 0.00308}}, "r²SCAN with spin–orbit coupling": {"rho_lambda_1e-16_ohm_m2": {"xx": 461.0, "xz": -159.0, "yy": 195.0, "zx": -159.0, "zz": 878.0, "mean": 346.0}, "mean_speed_1e5_m_s": 3.43, "ballistic_conductance_1e15_S_m2": {"(001)": 0.0125, "(100)": 0.0194, "(010)": 0.0309, "(110)": 0.0267, "(101)": 0.0153, "(011)": 0.021, "(111)": 0.0201}}}, "at_0_K": {"Hall_coefficient_1e-10_m3_C": {"r²SCAN": {"equal_mean_free_paths": {"xx": 177.0, "xz": 334.0, "yy": -105.0, "zx": 131.0, "zz": 472.0, "mean": 181.0}, "equal_relaxation_times": {"xx": 829.0, "xz": 130.0, "yy": -240.0, "zx": 330.0, "zz": -28.8, "mean": 187.0}}, "PBEsol": {"equal_mean_free_paths": {"xx": 12.0, "xz": 47.6, "yy": -56.5, "zx": 14.1, "zz": 32.7, "mean": -3.91}, "equal_relaxation_times": {"xx": 65.9, "xz": 39.3, "yy": -43.5, "zx": 32.7, "zz": 13.6, "mean": 12.0}}, "LAK": {"equal_mean_free_paths": {"xx": 35000.0, "xz": -4870.0, "yy": -1900.0, "zx": -15400.0, "zz": -24600.0, "mean": 2830.0}, "equal_relaxation_times": {"xx": 39900.0, "xz": -4440.0, "yy": -21400.0, "zx": -21900.0, "zz": -48200.0, "mean": -9940.0}}, "HSE06": {"equal_mean_free_paths": {"xx": 29800.0, "xz": -5760.0, "yy": -1550.0, "zx": -15500.0, "zz": -22000.0, "mean": 2090.0}, "equal_relaxation_times": {"xx": 35300.0, "xz": -5710.0, "yy": -16700.0, "zx": -21400.0, "zz": -40500.0, "mean": -7320.0}}, "r²SCAN with spin–orbit coupling": {"equal_mean_free_paths": {"xx": 123.0, "xz": 392.0, "yy": -125.0, "zx": 119.0, "zz": 602.0, "mean": 200.0}, "equal_relaxation_times": {"xx": 852.0, "xz": 272.0, "yy": -146.0, "zx": 460.0, "zz": 101.0, "mean": 269.0}}}, "largest_change_of_a_component_with_finer_meshes_and_sheets_in_r²SCAN": {"equal_mean_free_paths": {"1e-10_m3_C": 7.1, "percent_of_the_largest_component": 1.5}, "equal_relaxation_times": {"1e-10_m3_C": 1.4, "percent_of_the_largest_component": 0.2}}}, "second_code": {"method": "VASP 6.6.1's PBEsol bands on the same structure, interpolated by BoltzTraP2 and summed at 295 K by our own code. That interpolation converges slowly where bands cross, so its values on a coarser mesh are given too.", "Hall_coefficient_1e-10_m3_C_from_8675_distinct_k_points": {"equal_mean_free_paths": {"xx": 7.09, "xz": 50.0, "yy": -91.8, "zx": 15.8, "zz": 31.5, "mean": -17.7}, "equal_relaxation_times": {"xx": 60.3, "xz": 37.6, "yy": -52.6, "zx": 29.8, "zz": 12.2, "mean": 6.66}}, "Hall_coefficient_1e-10_m3_C_from_3810_distinct_k_points": {"equal_mean_free_paths": {"xx": 6.87, "xz": 49.0, "yy": -87.1, "zx": 15.1, "zz": 31.6, "mean": -16.2}, "equal_relaxation_times": {"xx": 63.5, "xz": 38.6, "yy": -49.8, "zx": 30.0, "zz": 14.9, "mean": 9.54}}, "largest_difference_from_dft's_PBEsol_as_percent_of_its_largest_component": {"equal_mean_free_paths": 3.5, "equal_relaxation_times": 5.5}}, "copper_calculated_likewise": {"Hall_coefficient_at_295_K_1e-10_m3_C": {"with_the_phonons'_scattering": {"r²SCAN": -0.399, "PBEsol": -0.389, "RPBE": -0.477}, "equal_mean_free_paths": {"r²SCAN": -0.357, "PBEsol": -0.358, "LAK": -0.35, "HSE06": -0.375}, "equal_relaxation_times": {"r²SCAN": -0.452, "PBEsol": -0.453, "LAK": -0.444, "HSE06": -0.472}}, "transverse_magnetoresistance_at_100_T_nm_percent": {"r²SCAN": 0.027, "PBEsol": 0.027, "LAK": 0.027, "HSE06": 0.028}}, "structure_in_r²SCAN": {"conventional_cell": {"lengths_A": [9.6554, 7.7226, 5.9345], "angles_deg": [90.0, 112.79, 90.0]}, "primitive_vectors_A": [[4.8277, -3.8613, 0.0], [4.8277, 3.8613, 0.0], [-2.299, 0.0, 5.471]], "fractional_sites": [["Sr", 0.1636, 0.1636, 0.3354], ["Sr", 0.8364, 0.8364, 0.6646], ["As", 0.4973, 0.4973, 0.7892], ["As", 0.5027, 0.5027, 0.2108], ["As", 0.905, 0.373, 0.8067], ["As", 0.627, 0.095, 0.1933], ["As", 0.095, 0.627, 0.1933], ["As", 0.373, 0.905, 0.8067]]}, "notes_on_the_results": {"doubts": ["In r²SCAN, LAK, HSE06 and r²SCAN with spin–orbit coupling its Fermi surface is small, so a slight shift of its bands or slight doping could change these values greatly.", "In HSE06 the program found a gap on its coarse mesh, and warned that it may be false.", "The mean Hall coefficient's sign depends on the scattering: r²SCAN's for equal paths is the opposite of that for equal times, and so may be wrong.", "In r²SCAN its bands' parts of the mean Hall coefficient for equal paths nearly cancel, so unequal scattering could change even its sign.", "In r²SCAN its ρλ differs 4.8-fold between directions, so a polycrystal's Hall coefficient can lie far from this mean."]}, "run_times": ["r²SCAN relaxation of the crystal, with a search for lower electronic states, in our DFT code (8 atoms): 232 s on 32 vCPUs (Intel Xeon).", "r²SCAN Fermi sheets at 295 K, with their orbits in a magnetic field, in our DFT code (8 atoms): 115 s on 16 vCPUs (Intel Xeon).", "r²SCAN Fermi sheets at 0 K, with their orbits in a magnetic field, in our DFT code, 2 runs (8 atoms): 45 to 87 s each on 16 vCPUs (Intel Xeon).", "PBEsol Fermi sheets at 295 K, with their orbits in a magnetic field, in our DFT code (8 atoms): 219 s on 16 vCPUs (Intel Xeon).", "PBEsol Fermi sheets at 0 K, with their orbits in a magnetic field, in our DFT code (8 atoms): 29 s on 16 vCPUs (Intel Xeon).", "LAK Fermi sheets at 295 K, with their orbits in a magnetic field, in our DFT code (8 atoms): 102 s on 16 vCPUs (Intel Xeon).", "LAK Fermi sheets at 0 K, with their orbits in a magnetic field, in our DFT code (8 atoms): 60 s on 16 vCPUs (Intel Xeon).", "HSE06 Fermi sheets at 295 K, with their orbits in a magnetic field, in our DFT code (8 atoms): 89 s on 16 vCPUs (Intel Xeon).", "HSE06 Fermi sheets at 0 K, with their orbits in a magnetic field, in our DFT code (8 atoms): 85 s on 16 vCPUs (Intel Xeon).", "r²SCAN with spin–orbit coupling Fermi sheets at 295 K, with their orbits in a magnetic field, in our DFT code (8 atoms): 114 s on 16 vCPUs (AMD EPYC).", "r²SCAN with spin–orbit coupling Fermi sheets at 0 K, with their orbits in a magnetic field, in our DFT code (8 atoms): 72 s on 16 vCPUs (AMD EPYC).", "r²SCAN Fermi sheets at 295 K, for the sum over their triangles, in our DFT code (8 atoms): 70 s on 16 vCPUs (AMD EPYC).", "PBEsol Fermi sheets at 295 K, for the sum over their triangles, in our DFT code (8 atoms): 56 s on 16 vCPUs (AMD EPYC).", "LAK Fermi sheets at 295 K, for the sum over their triangles, in our DFT code (8 atoms): 149 s on 16 vCPUs (Intel Xeon).", "HSE06 Fermi sheets at 295 K, for the sum over their triangles, in our DFT code (8 atoms): 152 s on 16 vCPUs (AMD EPYC).", "r²SCAN with spin–orbit coupling Fermi sheets at 295 K, for the sum over their triangles, in our DFT code (8 atoms): 922 s on 16 vCPUs (Intel Xeon)."]}